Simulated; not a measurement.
{"formula": "CuSc5Se4", "space_group": "I4/m", "property": "optical response and colour of a metal", "method": {"name": "r²SCAN", "program": "dft", "known_error": "In our tests on 21 metals, its reflectance near 633 nm missed the measured one by 4 percentage points in the median, but by 19 to 28 in copper, TiN and AuAl₂, and in an earlier test by 38 in VN."}, "notes": ["The spectrum is that of independent particles, without local fields or spin–orbit coupling. The free electrons' damping isn't calculated, but taken as 0.1 eV. The transitions between bands are smeared by 0.1 eV, and their lifetimes, which would smooth peaks and dips, are left out.", "A reflectance is a flat surface's at normal incidence, and the colour is that of its mirror reflection in daylight. They and ε are means over polarisations. The film is free-standing and has that mean ε, and the sunlight is AM1.5G. The sphere is far smaller than the wavelength, and a value for a range is a mean over photon energy.", "The lowest plasmon is taken as the first energy at which ε₁ rises through zero with an ε₂ under 2, or under 5 if that zero is sharp. The strongest peak of energy loss can lie far higher. Over 8 eV ε₁ often grazes zero, so the plasmon can be many eV wide, and another zero could have counted. Its energy hasn't been tested against measurement.", "The remaining notes are on the crystal's structure and ground state.", "r²SCAN puts Cu's and Ag's filled d levels too high, so such a compound's gap is typically 0.6 to 1.1 eV too narrow, and can close."], "structure": {"cell": {"a": 8.592, "c": 5.46}, "sites": [["Cu", "2a", 0, 0, 0], ["Sc", "2b", 0, 0, 0.5], ["Sc", "8h", 0.0956, 0.2842, 0], ["Se", "8h", 0.1964, 0.5945, 0]], "relaxed_in": "r²SCAN", "starting_structure": "a calculated one from the Alexandria database"}, "values": {"unscreened_plasma_energy_of_free_electrons_eV": 1.96, "least_unscreened_plasma_energy_over_polarisations_eV": 1.62, "polarisation_of_plasmon_and_onset": "across c", "lowest_plasmon_eV": 11.41, "interband_onset_eV": null, "reflectance_percent": {"450 nm": 30, "550 nm": 36, "633 nm": 42, "650 nm": 43}, "permittivity_at_633_nm": {"ε1": -0.48, "ε2": 9.1}, "interband_ε2": {"0.5 eV": 47, "0.75 eV": 33, "1 eV": 29, "1.25 eV": 21, "1.5 eV": 13, "2 eV": 8.9, "3 eV": 5.2, "5 eV": 7.9}, "plasmonic_quality_−ε1/ε2_at_633_nm": 0.05, "colour_CIELAB": {"L*": 67, "a*": 4, "b*": 9, "C*": 10}, "sunlight_absorbed_by_an_opaque_piece_percent": 54, "daylight_through_a_10_nm_film_percent": 50, "width_of_hyperbolic_range_eV": 0.0, "absorption_of_a_small_sphere_in_water_um2_per_um3": {"400 to 700 nm": 25, "700 to 1350 nm": 9.1}, "mean_interband_ε2_from_800_to_2500_nm": 27}, "ground_state": {"method": "r²SCAN", "program": "dft", "energy_above_hull_meV_per_atom": 28, "magnetic_order": "none"}, "notes_on_the_results": {"notes": ["The free electrons' plasma energy is 1.96 eV (2.1 across c and 1.6 along c). The plasmon is given for light polarised across c, where the crystal conducts best. That polarisation's ε₁ first rises through zero at 0.24 eV, but with an ε₂ of 94 that is too damped to count as a plasmon. The lowest zero that is sharp, or has little loss, is the plasmon at 11.41 eV.", "Up to 8 eV, the mean ε₂ of the transitions between bands has a local peak of 8.9 at 5.5 eV. For light polarised across c, the ε₂ of the transitions between bands is already over 1 at 0.3 eV, the lowest energy that is looked at, so no onset is given. A clear window, in which it stays under 1 just above the plasmon, is looked for only where the plasmon lies under 5 eV.", "At 633 nm, by axis, ε is −0.85 + 9.7i across c and 0.26 + 7.8i along c. Depending on the polarisation, it reflects 44% across c and 37% along c, a contrast of 6 points by the unrounded values.", "Between 0.5 and 5 eV, a small sphere of it in water absorbs with its most prominent peak at 2.88 eV, where its cross-section for each volume is 29 μm² per μm³ and ε is 0.96 + 7.0i for the polarisation that absorbs most. By 5 eV that cross-section has risen further, to 39. The sphere's plasmon needs ε₁ near −3.5 and a small ε₂.", "From 7.43 eV to 7.90 eV, ε₁ is negative for one polarisation and positive for another, and that is the widest of several such stretches. But to count as hyperbolic it has to be larger in size than ε₂ in both, and no such range is 0.05 eV wide. Within that stretch it comes nearest at 7.62 eV, where ε is −0.80 + 6.0i across c and 0.70 + 5.4i along c."]}, "run_times": {"this_property": ["r²SCAN single point with independent-particle optics (10 atoms, 320 k-points, 80-point k-mesh for the optics, 153 bands, k·p interpolation between the k-points): 64 s on 4 vCPUs (AMD EPYC)."]}}